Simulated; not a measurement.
{"material": "amorphous Zr₃₆Ti₃₄Al₃₀ oxide", "family": "amorphous high-κ oxides", "design": {"base": "Zr", "second": "Ti", "second_percent": 34, "third": "Al", "third_percent": 30, "fourth": null, "fourth_percent": 0, "nitrogen": 0}, "nominal_atomic_percent": {"Al": 10.53, "O": 64.91, "Ti": 11.93, "Zr": 12.63}, "method": "One cell of this glass, which learned potentials quenched from the melt and DFT then relaxed. One cell's values scatter about the glass's. Springs kept the hot anions from pairing. So fast a quench leaves more disorder than a real glass has, and the composition may really crystallise or unmix. VASP then calculated the cells in r²SCAN+rVV10 at one k-point, without spin. A cell counts as relaxed if no force is over 0.15 eV/Å. A learned potential proposes how the ions follow a strain or a field, and directions in which it slides are pinned. That can leave one cell's modulus a fifth too high. The moduli are Voigt's averages, an upper bound. Neighbours are counted within 1.32 times the cation's usual distance to its three nearest anions, and their means are over the cations. The mean bond length averages each kind of bond's median. The formation energy is from the elements' crystals and molecules, whose runs had their own cutoff and k-meshes, with no correction. The electrons' responses are plain r²SCAN's. The spectrum is of independent electrons on a finer mesh, with the empty bands raised by HSE06's shift. Tauc's line is fitted where α is 30,000 to 200,000 per cm, and no gap is given where it ends well below the cells' lowest transitions. The index is at 633 nm, from ε∞ in a finite field, with that spectrum's dispersion.", "check_against_measurements": {"summary": "Against measurements on dense films and bulk glasses of oxides and oxynitrides, this method's mean error, and its root-mean-square error in a change, were: density 1% low and 5% (45 cases); Young's modulus 18% low and 21% (29 cases); index 1% high and 3% (34 cases); dielectric constant κ 3% low and 37% (76 cases); Tauc gap 13% low and 23% (31 cases, and 1 with no value). Over amorphous materials of all sorts, they were 1% high and 2% for 50 bond lengths, and 1% high and 13% for 53 coordination numbers. No formation energy or thermal conductivity was compared.", "properties": {"density": {"bar": "met", "least_change_taken_as_resolved": "12%"}, "Young's modulus": {"bar": "missed, with an error in a change of 21% (23% among films), against a bar of 11% and 64% for predicting no change", "least_change_taken_as_resolved": "26%"}, "refractive index": {"bar": "missed, with an error in a change of 4.1% among films, against a bar of 3.5% and 19% for predicting no change", "least_change_taken_as_resolved": "7%"}, "dielectric constant κ": {"bar": "missed, with an error in a change of 37% (45% among films), against a bar of 15% and 90% for predicting no change", "least_change_taken_as_resolved": "57%"}, "Tauc gap": {"bar": "missed, with an error in a change of 23%, against a bar of 9% and 39% for predicting no change", "least_change_taken_as_resolved": "26%"}, "mean bond length": {"bar": "missed, with an error in a change of 2.7% among films, against a bar of 2% and 22% for predicting no change", "least_change_taken_as_resolved": "4%"}, "mean coordination number": {"bar": "missed, with an error in a change of 13% (15% among films), against a bar of 10% and 69% for predicting no change", "least_change_taken_as_resolved": "17%"}}}, "known_limit": "In the comparison with measurements, five of nine films with much La or Zr had a calculated κ of 1.6 to 1.8 times the measured one, though two of LaLuO₃ had a third too little. So a rise in κ that comes from adding either may not be real.", "atoms_in_the_cell": {"Al": 10, "O": 65, "Ti": 12, "Zr": 13}, "density_g_per_cm3": 4.375, "youngs_modulus_gpa": 138.862, "mean_coordination": 5.686, "mean_bond_length_angstrom": 1.99, "formation_energy_ev_per_atom": -3.422, "static_dielectric_constant": 19.139, "refractive_index": 2.122, "tauc_gap_ev": 4.357, "bulk_modulus_gpa": 128.013, "shear_modulus_gpa": 52.631, "electronic_dielectric_constant": 4.326, "hse06_gap_between_levels_at_gamma_ev": 4.322, "failures": [], "structure_from_the_learned_potential": {"cubic_cell_side_angstrom": 10.518, "positions_angstrom": {"Al": [[4.893, 7.95, 7.096], [2.087, 8.03, 6.598], [1.242, 7.416, 3.573], [8.066, 3.9, 8.86], [5.995, 6.98, 4.104], [9.671, 8.028, 10.166], [7.003, 5.442, 6.702], [9.566, 8.606, 6.799], [1.131, 0.085, 0.025], [1.26, 0.285, 6.074]], "O": [[0.379, 1.374, 9.652], [6.199, 6.8, 7.477], [5.359, 5.529, 3.218], [10.073, 6.88, 3.379], [7.183, 5.974, 5.034], [0.153, 0.837, 4.773], [7.783, 10.377, 3.385], [8.55, 4.805, 7.389], [9.278, 4.438, 4.951], [0.014, 0.559, 1.554], [9.073, 8.428, 8.558], [6.177, 2.916, 3.245], [7.749, 1.922, 1.238], [1.703, 7.422, 8.203], [8.373, 10.165, 7.109], [4.933, 1.749, 7.099], [2.535, 0.289, 4.87], [3.294, 9.928, 2.713], [5.274, 0.377, 4.807], [8.698, 8.708, 5.15], [3.425, 7.96, 0.958], [5.461, 10.493, 9.661], [3.483, 6.598, 6.731], [2.407, 0.965, 1.083], [3.799, 2.041, 9.31], [8.739, 8.494, 1.122], [6.942, 2.479, 8.921], [7.42, 7.427, 3.015], [2.26, 7.97, 4.855], [2.126, 1.015, 7.422], [5.624, 6.369, 0.842], [3.521, 9.18, 6.738], [0.682, 9.058, 3.057], [5.669, 8.27, 5.332], [5.937, 9.251, 1.517], [0.12, 2.877, 6.721], [4.22, 5.242, 9.203], [7.924, 0.255, 9.888], [4.293, 7.796, 8.926], [10.163, 6.836, 6.436], [1.274, 4.608, 5.001], [2.279, 6.143, 2.918], [5.472, 3.421, 0.289], [3.678, 4.34, 1.941], [3.056, 3.852, 7.543], [0.843, 4.913, 8.168], [0.692, 9.256, 6.624], [3.833, 3.518, 4.641], [1.84, 3.52, 10.216], [0.714, 8.839, 10.441], [4.533, 7.713, 3.257], [5.959, 4.021, 6.596], [1.639, 2.643, 3.25], [6.908, 7.977, 9.793], [7.676, 4.79, 1.913], [5.924, 9.597, 7.404], [9.261, 2.495, 3.1], [0.011, 4.162, 1.486], [9.533, 3.593, 9.722], [9.751, 6.313, 10.335], [6.699, 4.975, 9.086], [2.786, 9.932, 9.693], [1.97, 6.16, 10.323], [7.43, 1.683, 5.146], [5.006, 1.275, 1.271]], "Ti": [[5.68, 6.535, 9.377], [2.34, 7.901, 9.851], [3.912, 6.502, 2.032], [2.549, 4.246, 3.705], [5.944, 4.307, 1.946], [7.652, 1.705, 3.238], [6.476, 1.45, 10.454], [0.409, 4.996, 10.417], [10.259, 5.099, 6.617], [7.436, 9.585, 8.698], [2.75, 5.599, 8.105], [6.89, 7.884, 1.157]], "Zr": [[1.399, 2.701, 8.334], [3.452, 2.739, 0.692], [5.427, 2.48, 5.274], [5.07, 3.499, 8.441], [4.149, 10.016, 0.836], [4.076, 0.23, 8.089], [3.949, 9.345, 4.516], [9.17, 8.882, 3.121], [1.574, 0.474, 3.036], [8.556, 5.594, 3.516], [9.762, 2.352, 0.877], [7.115, 10.081, 5.54], [0.052, 2.869, 4.694]]}}, "structure_relaxed_by_dft": {"cubic_cell_side_angstrom": 10.523, "positions_angstrom": {"Al": [[4.945, 7.973, 7.08], [2.077, 8.075, 6.621], [1.228, 7.411, 3.595], [8.071, 3.908, 8.871], [5.993, 6.991, 4.104], [9.665, 8.008, 10.162], [7.008, 5.443, 6.7], [9.564, 8.631, 6.81], [1.135, 0.062, 0.019], [1.247, 0.307, 6.084]], "O": [[0.394, 1.383, 9.679], [6.24, 6.817, 7.482], [5.349, 5.544, 3.205], [10.07, 6.88, 3.384], [7.175, 5.968, 5.028], [0.14, 0.825, 4.767], [7.79, 10.389, 3.383], [8.547, 4.806, 7.395], [9.292, 4.452, 4.956], [0.008, 0.53, 1.553], [9.065, 8.427, 8.558], [6.174, 2.928, 3.26], [7.756, 1.951, 1.241], [1.799, 7.34, 8.195], [8.386, 10.187, 7.128], [4.96, 1.738, 7.123], [2.526, 0.286, 4.882], [3.307, 9.951, 2.72], [5.274, 0.383, 4.809], [8.722, 8.735, 5.154], [3.463, 7.971, 0.95], [5.457, 10.515, 9.661], [3.599, 6.595, 6.63], [2.4, 0.967, 1.082], [3.763, 2.049, 9.319], [8.75, 8.482, 1.115], [6.957, 2.479, 8.947], [7.421, 7.432, 3.016], [2.228, 7.98, 4.883], [2.127, 1.011, 7.437], [5.616, 6.376, 0.818], [3.535, 9.177, 6.744], [0.694, 9.045, 3.052], [5.7, 8.293, 5.326], [5.957, 9.262, 1.509], [0.112, 2.846, 6.731], [4.177, 5.28, 9.118], [7.921, 0.235, 9.932], [4.345, 7.832, 8.911], [10.176, 6.863, 6.461], [1.278, 4.621, 5.047], [2.283, 6.146, 2.954], [5.43, 3.439, 0.278], [3.668, 4.354, 1.946], [3.086, 3.783, 7.463], [0.888, 4.904, 8.131], [0.694, 9.284, 6.679], [3.828, 3.504, 4.638], [1.84, 3.569, 10.211], [0.705, 8.826, 10.397], [4.521, 7.721, 3.269], [5.952, 4.028, 6.606], [1.629, 2.65, 3.275], [6.915, 7.977, 9.799], [7.659, 4.793, 1.91], [5.943, 9.608, 7.405], [9.265, 2.491, 3.105], [10.519, 4.163, 1.5], [9.542, 3.582, 9.725], [9.685, 6.287, 10.298], [6.678, 4.962, 9.089], [2.78, 9.917, 9.714], [1.86, 6.235, 0.015], [7.434, 1.691, 5.15], [5.024, 1.289, 1.272]], "Ti": [[5.674, 6.552, 9.375], [2.354, 7.857, 9.878], [3.903, 6.495, 2.048], [2.538, 4.247, 3.723], [5.934, 4.295, 1.943], [7.653, 1.71, 3.237], [6.483, 1.442, 10.474], [0.397, 5.016, 10.451], [10.264, 5.122, 6.627], [7.435, 9.591, 8.704], [2.817, 5.543, 7.883], [6.895, 7.88, 1.156]], "Zr": [[1.387, 2.695, 8.347], [3.426, 2.747, 0.694], [5.425, 2.473, 5.288], [5.075, 3.487, 8.454], [4.16, 10.02, 0.841], [4.064, 0.226, 8.1], [3.95, 9.352, 4.526], [9.182, 8.894, 3.111], [1.566, 0.464, 3.04], [8.554, 5.592, 3.514], [9.774, 2.342, 0.876], [7.136, 10.103, 5.543], [0.038, 2.868, 4.711]]}}, "run_times": ["melt and quench on the learned potential PET-MAD-S 1.6 (with VASP's single points, to correct its pressure), 6 runs (97 to 102 atoms): 6,316 to 7,103 s each on 4 vCPUs (AMD EPYC).", "r²SCAN+rVV10 relaxation in VASP, 6 runs (97 to 102 atoms): 809 to 8,563 s each on 16 vCPUs (AMD EPYC, Intel Xeon).", "r²SCAN response to a field in VASP, 4 runs (97 to 102 atoms): 1,272 to 2,049 s each on 16 vCPUs (AMD EPYC, Intel Xeon).", "r²SCAN+rVV10 force constants in VASP, 4 runs (97 to 102 atoms): 772 to 1,734 s each on 16 vCPUs (AMD EPYC, Intel Xeon).", "r²SCAN+rVV10 elastic constants in VASP, 6 runs (97 to 102 atoms): 920 to 2,873 s each on 16 vCPUs (AMD EPYC, Intel Xeon).", "HSE06 levels in VASP, 4 runs (97 to 102 atoms): 219 to 327 s each on 16 vCPUs (AMD EPYC, Intel Xeon).", "r²SCAN optical spectrum in VASP, 4 runs (97 to 102 atoms): 715 to 905 s each on 16 vCPUs (AMD EPYC)."]}